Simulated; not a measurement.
{"formula": "SrFe12O19", "space_group": "P6_3/mmc", "property": "the optical frequencies, with the atoms that move in each", "method": {"name": "lattice dynamics at Γ, starting from the crystal as relaxed in r²SCAN+rVV10", "program": "our DFT code", "run_in": "r²SCAN+rVV10", "as_run": ["Our DFT code calculated the vibrations at Γ from displacements in r²SCAN+rVV10, for the relaxed crystal, in its magnetic order."], "in_general": "The harmonic frequencies at the zone centre of the primitive cell are calculated in the ground state's own method and magnetic order, for a metal or an insulator. They leave out the longitudinal shift, anharmonicity and the rest of the zone, so they can't show that a crystal is stable. Against 15 or more crystals' measurements, r²SCAN's and HSE06's highest frequency was typically 2 or 3% off, more if soft. Our DFT code gives the force constants, or VASP the forces on displaced atoms, from which our own scripts take them. The scripts impose the crystal's symmetry and the acoustic sum rule, and find the modes."}, "notes": ["Our DFT code calculated the vibrations at Γ from displacements in r²SCAN+rVV10, for the relaxed crystal, in its magnetic order."], "structure": {"cell": {"a": 5.845, "c": 22.886}, "sites": [["Sr", "2c", "1/3", "2/3", 0.25], ["Fe", "2a", 0, 0, 0], ["Fe", "2b", 0, 0, 0.25], ["Fe", "4f", "1/3", "2/3", 0.5268], ["Fe", "4f", "1/3", "2/3", 0.6909], ["Fe", "12k", 0.1689, 0.3378, 0.1093], ["O", "4e", 0, 0, 0.1527], ["O", "4f", "1/3", "2/3", 0.0554], ["O", "6h", 0.818, 0.636, 0.25], ["O", "12k", 0.1575, 0.315, 0.5525], ["O", "12k", 0.4967, 0.9934, 0.1519]], "relaxed_in": "r²SCAN+rVV10", "starting_structure": "a measured one from the Crystallography Open Database"}, "values": {"lowest_optical_vibration_at_Γ_in_cm⁻¹": 47, "highest_vibration_at_Γ_without_the_longitudinal_shift_in_cm⁻¹": 708}, "notes_on_the_results": {"notes": ["Optical vibrations at Γ in cm⁻¹, each with the element that has the largest share of its kinetic energy: 47 (×2, 70% Fe), 52 (×2, 46% Fe), 73 (×2, 85% Sr), 75 (75% Fe), 79 (69% Fe), 81 (×2, 59% Sr), 85 (×2, 73% Fe), 85 (66% O), 85 (66% O), 98 (70% Fe), 104 (50% Sr), 117 (×2, 77% Fe), 118 (65% Sr), 120 (92% Fe), 120 (92% Fe), 129 (×2, 87% Fe), 138 (58% Fe), 138 (58% Fe), 141 (72% Fe), 151 (×2, 60% Fe), 158 (×2, 79% Fe), 161 (×2, 70% Fe), 164 (×2, 79% Fe), 165 (×2, 86% Fe), 170 (×2, 87% Fe), 179 (×2, 92% Fe), 181 (×2, 93% Fe), 188 (77% Fe), 195 (84% Fe), 205 (×2, 71% Fe), 208 (86% Fe), 208 (89% Fe), 208 (×2, 60% O), 208 (×2, 74% Fe), 210 (×2, 61% O), 210 (84% Fe), 220 (79% Fe), 230 (×2, 78% Fe), 231 (×2, 57% O), 232 (×2, 73% O), 259 (76% Fe), 259 (×2, 71% Fe), 264 (×2, 59% Fe), 270 (100% O), 270 (100% O), 271 (×2, 84% O), 274 (×2, 71% O), 277 (×2, 90% O), 277 (×2, 90% O), 288 (54% O), 295 (×2, 77% Fe), 299 (80% Fe), 309 (100% O), 309 (100% O), 313 (×2, 63% O), 316 (75% Fe), 320 (×2, 68% O), 322 (×2, 76% Fe), 324 (60% O), 330 (88% Fe), 333 (65% Fe), 339 (68% Fe), 345 (×2, 72% Fe), 349 (×2, 85% Fe), 350 (53% O), 353 (53% O), 358 (×2, 96% O), 358 (×2, 95% O), 359 (×2, 87% Fe), 372 (×2, 91% O), 379 (×2, 93% O), 384 (×2, 91% O), 392 (×2, 92% O), 396 (52% O), 401 (53% O), 404 (60% O), 411 (×2, 89% O), 411 (×2, 88% O), 412 (×2, 88% O), 412 (×2, 88% O), 422 (50% O), 433 (92% O), 433 (92% O), 435 (92% O), 435 (92% O), 443 (×2, 87% O), 443 (×2, 88% O), 446 (×2, 94% O), 446 (×2, 94% O), 447 (68% O), 459 (81% O), 467 (69% O), 472 (71% O), 487 (82% O), 496 (82% O), 500 (82% O), 502 (93% O), 507 (91% O), 532 (×2, 92% O), 533 (×2, 91% O), 535 (×2, 93% O), 535 (×2, 91% O), 555 (×2, 85% O), 557 (×2, 86% O), 557 (×2, 86% O), 561 (×2, 87% O), 590 (×2, 89% O), 592 (87% O), 593 (×2, 88% O), 604 (×2, 95% O), 606 (×2, 95% O), 608 (×2, 87% O), 609 (86% O), 609 (×2, 88% O), 609 (86% O), 633 (84% O), 660 (97% O), 662 (95% O), 665 (93% O), 665 (93% O), 672 (99% O), 672 (93% O), 672 (99% O), 672 (93% O), 708 (99% O), 708 (99% O). In a polar crystal these are the transverse frequencies.", "Each element's frequency in cm⁻¹, if one of its atoms moved in every primitive cell, all in step, with the other atoms held, as a root mean square over sites and directions: Sr 103, Fe 278 and O 450. The root mean square of all the frequencies at Γ, with the three acoustic ones as zero, is 386 cm⁻¹."]}, "run_times": {"this_calculation": ["Our DFT code, r²SCAN+rVV10 finite-difference Γ-point phonons with their ground state (64 atoms, 54 k-points, spin-polarised): 95 min on 16 vCPUs (AMD EPYC)."]}}